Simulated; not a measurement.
{"formula": "Cd3Te2S", "space_group": "P3m1", "property": "lattice thermal conductivity", "of": {"temperature_K": 600}, "method": {"name": "the phonons' Boltzmann equation with three-phonon, four-phonon and isotope scattering, and wave-like tunnelling between branches, on forces from r²SCAN+rVV10", "program": "The DFT code, phono3py 4.13 and FourPhonon 1.3, with our own scripts for the force constants", "known_error": "In our tests near 300 K, some in PBEsol, crystals that were too anharmonic for this method or had imaginary modes came out at 0.3 to 4 times the measured value."}, "notes": ["Te and S are ordered here on sites with like surroundings, over which a real sample may mix them at random. The conductivity is the ordered model's. Scattering by disorder is left out, so the disordered alloy's may be several times lower, above all where it mixes unlike masses.", "An element's sites are numbered in the order in which the structure lists them.", "Wavevectors q are in the reciprocal axes of the conventional cell.", "The values leave out spin–orbit coupling.", "The remaining notes are on the crystal's structure and ground state.", "The ground state's two gaps alone don't show whether spin–orbit coupling has inverted the bands.", "Without spin–orbit coupling, a narrow gap in r²SCAN+rVV10 of a compound of Sb, Te, Hg or Tl can be too wide as well as too narrow.", "With spin–orbit coupling a gap in r²SCAN+rVV10 is usually too narrow, unless the bands are inverted, so it needn't be nearer the real one than the gap without."], "caution": "Some of these results are doubtful; see the notes after them.", "structure": {"cell": {"a": 4.448, "c": 10.931}, "sites": [["Cd", "1a", 0, 0, 0], ["Cd", "1b", "1/3", "2/3", 0.356], ["Cd", "1c", "2/3", "1/3", 0.6456], ["Te", "1a", 0, 0, 0.7436], ["Te", "1b", "1/3", "2/3", 0.0978], ["S", "1c", "2/3", "1/3", 0.4141]], "relaxed_in": "r²SCAN+rVV10", "starting_structure": "a calculated one from the Alexandria database"}, "values": {"conductivity_W_per_m_K": null}, "ground_state": {"method": "r²SCAN+rVV10", "program": "dft", "energy_above_hull_meV_per_atom": 45, "magnetic_order": "none"}, "notes_on_the_results": {"notes": ["The conductivity isn't settled, since in displacements as large as thermal motion's at 600 K the cubic forces are 33.9% of the harmonic ones, and we trust force constants of the lattice at rest only up to 30%. Its phonons' widths are on average 7.7% of their frequencies. The fitted force constants give no imaginary phonon.", "The solution itself came to 1.26 W/(m K), as a mean over directions. That and the figures below may be far off, and count as no values. In our tests, crystals that were too anharmonic mostly came out at 0.4 to 0.9 times their measured conductivities, but CuI at 4 times. The force constants were fitted to the forces in 186 randomly displaced supercells, with Born charges found by perturbation theory with r²SCAN.", "By direction, the solution came to 1.30 W/(m K) in the plane of a and b, and 1.19 along c.", "The heat capacity is 1.31 MJ/(m³ K). In displacements as large as classical thermal motion's, the cubic forces are 34% of the harmonic ones. The strongest bonds set that figure, which says little of a loosely held atom. Over all the modes, most of which carry little heat, the phonons' widths are on average 7.7% of their frequencies, and would be 4.1% without four-phonon scattering. Four-phonon collisions make 44% of the scattering of those that carry the heat.", "Half of the heat is carried by phonons below 23 cm⁻¹, and nine tenths below 72, in a spectrum that reaches 283 and whose widest gap runs from 237 to 260. Half is carried by free paths of over 27 nm, in modes that hold 0.85% of the heat capacity. Half is carried by phonons that are faster than 1.7 km/s, and half by those that live longer than 15 ps. These medians follow whichever modes still carry the heat, so more scattering can raise them.", "By frequency, in steps of 10 cm⁻¹ from zero, the shares of the heat are 11, 32, 20, 12, 8, 4, 2, 2, 3 and 2%, with 3% above 100. By branch, counted from the lowest at each wavevector, the first 6 carry 25, 28, 14, 5, 4 and 5%, and the other 12 together 19%.", "These are the 8 modes with the largest shares of the heat on this mesh of 2,023 wavevectors, each with its number of equivalent wavevectors, its frequency, speed and lifetime, and their joint share: branch 3 at q = (1/17, 0, 0), ×6, 19 cm⁻¹, 3.6 km/s, 42 ps, 5.9%; branch 2 at q = (1/17, 0, 0), ×6, 8 cm⁻¹, 1.7 km/s, 130 ps, 4.0%; branch 2 at q = (0, 1/17, 1/7), ×6, 12 cm⁻¹, 2.4 km/s, 73 ps, 3.9%; branch 1 at q = (1/17, 0, 0), ×6, 7 cm⁻¹, 1.6 km/s, 120 ps, 3.4%; branch 2 at q = (1/17, 1/17, 1/7), ×12, 17 cm⁻¹, 2.0 km/s, 43 ps, 2.6%; branch 1 at q = (1/17, 0, 1/7), ×6, 12 cm⁻¹, 1.7 km/s, 89 ps, 2.3%; branch 2 at q = (1/17, 0, 1/7), ×6, 12 cm⁻¹, 1.7 km/s, 92 ps, 2.3%; branch 1 at q = (1/17, 1/17, 1/7), ×12, 15 cm⁻¹, 1.9 km/s, 43 ps, 2.2%. The modes nearest Γ also stand for the longer waves that the mesh misses, so their shares, and those of the lowest frequencies, depend on the mesh. The four-phonon rates are sampled at random, so the lifetime and share of a mode that is scattered mostly that way can be far off.", "It would be 105% higher without four-phonon scattering, the same with one isotope of each element, and 1% lower by relaxation times, which treat every collision as resisting the flow. The rise without four-phonon scattering is more than those collisions' share suggests, partly since it rests on modes with little other scattering, which are sampled coarsely. Tunnelling between modes gives 9% of it, or 0.11 W/(m K), which is left out of the shares of the heat above. Our own correction for the longest sound waves, which phono3py's mesh samples poorly, gives 11% of the conductivity. In grains of 100 nm, whose walls scatter every phonon, it is 0.91 W/(m K), or 72% as much. Of the heat in those grains, tunnelling aside, half is carried below 30 cm⁻¹ and nine tenths below 84, and the lowest three branches carry 56%. With the bulk crystal's tunnelling, the conductivity within such a grain is 0.96 W/(m K) along a, 0.96 along b and 0.79 along c. Tunnelling isn't calculated again for the mean values without four-phonon scattering, with one isotope of each element and in grains, but is held at 0.11 W/(m K).", "By the fitted force constants, the lowest optical mode at Γ is 23 cm⁻¹, moving the atoms mostly perpendicular to c, with 53% of its kinetic energy on Cd (31% on Cd1 and 19% on Cd3) and 46% on Te (29% on Te2 and 18% on Te1); and the lowest mode of the waves that double the cell, at A, is 18 cm⁻¹, moving the atoms mostly perpendicular to c, with 55% of its kinetic energy on Cd (36% on Cd3 and 14% on Cd2) and 42% on Te (38% on Te1). Under 40 cm⁻¹ the fit can be off by tens of cm⁻¹, and can hide a weak instability.", "At 600 K its phonons are strongly damped. Heat then also shifts their frequencies, which is left out, and can change the value by a third or more.", "A separate calculation of its harmonic spectrum, by frozen waves, found no imaginary mode at its own wavevectors."]}, "run_times": {"this_property": ["Drawing of randomly displaced supercells: 1 s on 4 vCPUs (AMD EPYC).", "r²SCAN+rVV10 single point, 179 runs: from 10 s (18 atoms, 16 k-points) to 1.9 min (24 atoms, 12 k-points) on 4 vCPUs, summing to 1.8 h.", "r²SCAN+rVV10 single point (30 atoms, 36 k-points): 4 s on one H100 GPU.", "r²SCAN+rVV10 single point, 10 runs: from 7 s (24 atoms, 12 k-points) to 20 s (30 atoms, 12 k-points) on 16 vCPUs, summing to 2.0 min.", "r²SCAN DFPT permittivity and Born charges with their ground state (6 atoms, 243 k-points, further k-points of its own for the field's response): 2.4 min on 4 vCPUs (Intel Xeon 6975P-C).", "phono3py and FourPhonon, phonon Boltzmann transport with three-phonon scattering and randomly sampled four-phonon processes, after a fit of force constants to given forces (6 atoms, 2,023 three-phonon q-points): 3.1 min on 16 vCPUs (AMD EPYC).", "Together these used 8.6 vCPU-hours and 4 s of an H100."]}}